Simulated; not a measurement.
{"material": "Im-3m Nb(110) on Immm V₃B₄(112)", "family": "joints between two conductors", "design": {"substrate": "V3B4", "film": "Nb", "fit": 1}, "method": "One abrupt interface between two stoichiometric slabs in vacuum, at 0 K, with the film strained to the substrate. Indices are on the axes of each space group's standard setting. Each crystal was relaxed beforehand in r²SCAN+rVV10 in VASP. The learned potential PET-MAD ranked its faces and endings, and with D3 chose the arrangement, and but for magnetic metals and some other magnets set the film's thinning and inner displacements and each slab's far face, which DFT holds as they are. r²SCAN+rVV10 in our DFT code (PAW, 480 eV, dipole correction) relaxed up to 6 Å on each side of the interface, and the same atoms of each slab alone, for up to three pairs of endings. The values are those of the pair with the highest work of separation less the cost of its two cuts, which is the potential's less what the bare slabs gain in DFT.", "check_against_measurements": {"summary": "The works were compared with published values for 30 pairs. The 6 pairs of solid elements, whose values rest on estimated surface energies, were 0.27 J/m² off (root mean square), but the 24 of a metal on a carbide, nitride or boride, mostly measured as liquid drops and then raised by 28% (the median by which the solid metals' calculated surface energies exceed their liquids' measured surface tensions), were 1.3 J/m² too high on average, and their differences hardly beat predicting none (1.15 against 1.26 J/m²). The work functions of 41 faces, nearly all of elements, were 0.31 eV off, and 0.11 eV too low on average. Works between other compounds, and the distance, are unchecked. About a fifth of the library was added after this comparison: most of its magnets, ordered alloys and semimetals, every crystal of over 24 atoms, and those with Pr, Nd or a noble gas.", "properties": {"work of separation": {"bar": "missed, with an error in a change of 1.18 J/m², against a bar of 0.45 and 1.44 for predicting no change", "least_change_taken_as_resolved": "1.45 J/m²"}, "contact potential": {"bar": "missed, with an error in a change of 0.41 eV, against a bar of 0.30 and 0.82 for predicting no change", "least_change_taken_as_resolved": "0.45 eV"}}}, "warnings": ["Nothing tests how far the two crystals would react in time, or whether this interface could be grown. Other faces, endings or oxygen contents can give very different values."], "substrate": {"formula": "V3B4", "space_group": "Immm", "lattice_lengths_A": [2.967, 3.022, 13.148], "face": "(112)", "cells_in_the_ending": 1, "outer_planes_before_relaxing": "VB₂, V₂B at 0.6 Å, B at 0.9 Å, VB₂ at 2.1 Å", "on_the_relaxed_bare_face": "each element's outermost atom lies at a depth of 0.0 Å for B and 0.3 Å for V", "bare_work_function_eV": 4.8}, "film": {"formula": "Nb", "space_group": "Im-3m", "lattice_lengths_A": [3.294, 3.294, 3.294], "face": "(110)", "cells_in_the_ending": 1, "outer_planes_before_relaxing": "Nb, Nb at 2.3 Å", "note": "The lattice lengths are the unstrained crystal's, and the bare levels the strained film's.", "bare_work_function_eV": 4.75}, "fit": "8 cells of Nb(110) on 2 of V₃B₄(112), with [3-3-1] along [11-1], in 58.5 Å² and 124 atoms; the film is strained by +0.0% and −4.7% in the plane and +3.9% along its normal", "values": {"work_of_separation_J_per_m2": 5.2, "shortest_distance_across_A": 2.27, "contact_potential_eV": -0.05}, "standard_errors": {}, "definitions": {"work_of_separation_J_per_m2": "The energy to part the interface into two relaxed slabs, with the film still strained.", "shortest_distance_across_A": "The shortest distance between an atom of the substrate and one of the film.", "contact_potential_eV": "The film's work function less the substrate's, on the bare faces that join."}, "search": ["the learned potential PET-MAD, with D3's dispersion, relaxed 32 placings, and has a work of separation of 5.60 J/m² for this one", "V₃B₄ ends, before relaxing and in one cell of its face, in VB₂, V₂B at 0.6 Å, B at 0.9 Å, VB₂ at 2.1 Å"], "other_endings": [], "bonding": "shortest distance across 2.27 Å (Nb–B, the film's atom first); contacts within 1.17 times their covalent radii and 0.7 Å of both atoms' shortest: Nb–B 29.1 per nm² at 2.27–2.88 Å, Nb–V 17.1 per nm² at 2.58–2.96 Å", "structure": {"cell_A": [[-0.039, 6.907, 0.0], [-8.47, 0.0, 0.0], [0.0, 0.0, 35.84]], "symbols": "B B V V V B B B B V V V B B B B V V V B B B B V V V B B B B V V V B B B B V V V B B B B V V V B B B B V V V B B B B V V V B B B B V V V B B B B V V V B B B B V V V B B Nb Nb Nb Nb Nb Nb Nb Nb Nb Nb Nb Nb Nb Nb Nb Nb Nb Nb Nb Nb Nb Nb Nb Nb Nb Nb Nb Nb Nb Nb Nb Nb Nb Nb Nb Nb Nb Nb Nb Nb", "substrate_atoms": 84, "positions_from_the_learned_potential_A": [[-3.39, 5.34, 6.79], [-0.18, 2.42, 6.96], [-1.33, 5.92, 7.04], [-2.37, 3.28, 7.32], [-3.4, 0.57, 7.49], [-0.24, 4.08, 7.25], [-1.28, 1.26, 7.52], [-1.23, 4.62, 8.75], [-2.28, 1.78, 8.93], [-3.37, 5.28, 8.98], [-0.18, 2.6, 9.24], [-1.25, 6.83, 9.44], [-2.29, 3.42, 9.48], [-3.33, 0.57, 9.66], [-3.32, 3.98, 10.77], [-0.12, 1.13, 10.96], [-1.2, 4.62, 10.97], [-2.24, 1.95, 11.23], [-3.31, 6.18, 11.46], [-0.12, 2.77, 11.48], [-1.19, 6.82, 11.67], [-1.16, 3.33, 12.77], [-2.19, 0.48, 12.96], [-3.27, 3.97, 12.98], [-0.07, 1.3, 13.23], [-1.14, 5.53, 13.47], [-2.19, 2.12, 13.48], [-3.27, 6.17, 13.65], [-3.23, 2.68, 14.76], [-0.06, 6.74, 14.98], [-1.1, 3.32, 14.99], [-2.13, 0.66, 15.22], [-3.21, 4.9, 15.44], [-0.03, 1.47, 15.52], [-1.11, 5.54, 15.67], [-1.07, 2.03, 16.85], [-2.15, 6.13, 16.99], [-3.15, 2.72, 16.93], [-4.23, 6.87, 17.04], [-1.09, 4.27, 17.41], [-2.18, 0.87, 17.52], [-3.21, 4.93, 17.63], [-7.63, 5.34, 6.79], [-4.41, 2.42, 6.96], [-5.56, 5.92, 7.04], [-6.61, 3.28, 7.32], [-7.63, 0.57, 7.49], [-4.47, 4.08, 7.25], [-5.51, 1.26, 7.52], [-5.47, 4.62, 8.75], [-6.52, 1.78, 8.93], [-7.6, 5.28, 8.98], [-4.41, 2.6, 9.24], [-5.48, 6.83, 9.44], [-6.52, 3.42, 9.48], [-7.56, 0.57, 9.66], [-7.55, 3.98, 10.77], [-4.36, 1.13, 10.96], [-5.44, 4.62, 10.97], [-6.47, 1.95, 11.23], [-7.55, 6.18, 11.46], [-4.35, 2.77, 11.48], [-5.43, 6.82, 11.67], [-5.39, 3.33, 12.77], [-6.43, 0.48, 12.96], [-7.51, 3.97, 12.98], [-4.31, 1.3, 13.21], [-5.39, 5.53, 13.46], [-6.43, 2.11, 13.5], [-7.5, 6.17, 13.68], [-7.46, 2.68, 14.81], [-4.31, 6.74, 14.91], [-5.34, 3.3, 14.99], [-6.37, 0.65, 15.27], [-7.45, 4.89, 15.52], [-4.26, 1.47, 15.48], [-5.35, 5.53, 15.64], [-5.26, 1.98, 16.9], [-6.33, 6.07, 17.06], [-7.44, 2.65, 17.04], [-0.05, 6.88, 17.19], [-5.23, 4.18, 17.31], [-6.23, 0.79, 17.68], [-7.31, 4.82, 17.79], [-6.5, 3.03, 29.05], [-8.08, 2.6, 26.75], [-6.49, 3.03, 24.33], [-8.08, 2.59, 21.93], [-6.47, 3.1, 19.51], [-0.15, 4.75, 29.05], [-1.73, 4.32, 26.75], [-0.14, 4.75, 24.33], [-1.73, 4.32, 21.98], [-0.08, 4.77, 19.72], [-5.45, 5.62, 29.05], [-7.03, 5.19, 26.75], [-5.44, 5.62, 24.33], [-7.01, 5.21, 21.95], [-5.44, 5.74, 19.39], [-7.54, 0.44, 29.05], [-0.65, 0.01, 26.75], [-7.53, 0.44, 24.33], [-0.68, 0.03, 21.94], [-7.51, 0.5, 19.6], [-1.2, 2.16, 29.05], [-2.78, 1.73, 26.75], [-1.19, 2.16, 24.33], [-2.77, 1.72, 21.85], [-1.16, 2.1, 19.25], [-3.32, 3.89, 29.05], [-4.9, 3.46, 26.75], [-3.32, 3.89, 24.33], [-4.92, 3.44, 21.9], [-3.27, 3.85, 19.61], [-2.28, 6.48, 29.05], [-3.86, 6.05, 26.75], [-2.27, 6.48, 24.33], [-3.84, 6.05, 21.89], [-2.26, 6.38, 19.37], [-4.37, 1.3, 29.05], [-5.95, 0.87, 26.75], [-4.36, 1.3, 24.33], [-5.91, 0.87, 21.87], [-4.32, 1.43, 19.26]], "relaxed_positions_A": [[-3.39, 5.34, 6.79], [-0.18, 2.42, 6.96], [-1.33, 5.92, 7.04], [-2.37, 3.28, 7.32], [-3.4, 0.57, 7.49], [-0.24, 4.08, 7.25], [-1.28, 1.26, 7.52], [-1.23, 4.62, 8.75], [-2.28, 1.78, 8.93], [-3.37, 5.28, 8.98], [-0.18, 2.6, 9.24], [-1.25, 6.83, 9.44], [-2.29, 3.42, 9.48], [-3.33, 0.57, 9.66], [-3.32, 3.98, 10.77], [-0.12, 1.13, 10.96], [-1.2, 4.62, 10.97], [-2.24, 1.95, 11.23], [-3.31, 6.18, 11.46], [-0.12, 2.77, 11.48], [-1.19, 6.82, 11.67], [-1.16, 3.33, 12.77], [-2.19, 0.48, 12.96], [-3.27, 3.97, 12.98], [-0.08, 1.3, 13.24], [-1.15, 5.54, 13.47], [-2.19, 2.12, 13.49], [-3.27, 6.17, 13.66], [-3.24, 2.68, 14.79], [-0.07, 6.74, 14.99], [-1.11, 3.32, 15.01], [-2.14, 0.66, 15.24], [-3.22, 4.89, 15.44], [-0.04, 1.47, 15.54], [-1.12, 5.54, 15.68], [-1.09, 2.01, 16.88], [-2.17, 6.11, 17.01], [-3.18, 2.7, 16.97], [-4.24, 6.87, 17.07], [-1.09, 4.25, 17.42], [-2.18, 0.84, 17.58], [-3.23, 4.92, 17.66], [-7.63, 5.34, 6.79], [-4.41, 2.42, 6.96], [-5.56, 5.92, 7.04], [-6.61, 3.28, 7.32], [-7.63, 0.57, 7.49], [-4.47, 4.08, 7.25], [-5.51, 1.26, 7.52], [-5.47, 4.62, 8.75], [-6.52, 1.78, 8.93], [-7.6, 5.28, 8.98], [-4.41, 2.6, 9.24], [-5.48, 6.83, 9.44], [-6.52, 3.42, 9.48], [-7.56, 0.57, 9.66], [-7.55, 3.98, 10.77], [-4.36, 1.13, 10.96], [-5.44, 4.62, 10.97], [-6.47, 1.95, 11.23], [-7.55, 6.18, 11.46], [-4.35, 2.77, 11.48], [-5.43, 6.82, 11.67], [-5.39, 3.33, 12.77], [-6.43, 0.48, 12.96], [-7.51, 3.97, 12.98], [-4.31, 1.3, 13.22], [-5.4, 5.53, 13.46], [-6.44, 2.12, 13.5], [-7.51, 6.17, 13.69], [-7.47, 2.68, 14.82], [-4.32, 6.74, 14.94], [-5.36, 3.3, 15.01], [-6.38, 0.65, 15.28], [-7.47, 4.89, 15.52], [-4.28, 1.47, 15.51], [-5.37, 5.54, 15.65], [-5.26, 1.99, 16.95], [-6.34, 6.08, 17.1], [-7.47, 2.64, 17.07], [-0.07, 6.86, 17.2], [-5.25, 4.2, 17.3], [-6.24, 0.8, 17.7], [-7.32, 4.82, 17.79], [-6.48, 2.95, 29.13], [-8.06, 2.51, 26.82], [-6.47, 2.94, 24.4], [-8.04, 2.51, 21.97], [-6.42, 2.99, 19.53], [-0.13, 4.67, 29.13], [-1.71, 4.24, 26.82], [-0.12, 4.67, 24.4], [-1.7, 4.24, 22.02], [-0.05, 4.69, 19.74], [-5.43, 5.54, 29.13], [-7.01, 5.1, 26.82], [-5.42, 5.53, 24.4], [-6.99, 5.14, 21.99], [-5.37, 5.64, 19.45], [-7.52, 0.36, 29.13], [-0.63, -0.08, 26.82], [-7.51, 0.35, 24.4], [-0.65, -0.05, 21.99], [-7.49, 0.4, 19.63], [-1.18, 2.08, 29.13], [-2.76, 1.65, 26.82], [-1.17, 2.08, 24.4], [-2.73, 1.65, 21.93], [-1.13, 2.05, 19.31], [-3.3, 3.81, 29.13], [-4.88, 3.38, 26.82], [-3.3, 3.81, 24.4], [-4.89, 3.35, 21.95], [-3.26, 3.78, 19.63], [-2.26, 6.4, 29.13], [-3.84, 5.97, 26.82], [-2.25, 6.4, 24.4], [-3.82, 5.97, 21.96], [-2.25, 6.31, 19.42], [-4.35, 1.22, 29.13], [-5.93, 0.79, 26.82], [-4.34, 1.22, 24.4], [-5.9, 0.8, 21.93], [-4.26, 1.33, 19.37]], "largest_force_eV_per_A": 0.048}, "run_times": ["structure search with the learned potential PET-MAD and D3 (124 atoms): 275 s on 16 vCPUs (AMD EPYC).", "r²SCAN+rVV10 relaxation of a slab in our DFT code, 3 runs (40 to 124 atoms): 35 to 213 s each on 16 vCPUs (AMD EPYC).", "r²SCAN+rVV10 single point of a slab in our DFT code, 3 runs (40 to 124 atoms): 43 to 427 s each on 16 vCPUs (AMD EPYC, Intel Xeon)."]}